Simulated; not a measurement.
{"formula": "CdSnAs2", "space_group": "I-42d", "property": "electron–phonon coupling and superconductivity", "method": {"name": "An attempt at harmonic phonons and their coupling to the electrons by linear response in r²SCAN, without spin–orbit coupling", "program": "dft", "known_error": "In our tests, several metals that have been made had an imaginary phonon in PBEsol, and of the 48 that didn't, three had one in r²SCAN."}, "notes": ["The second relaxation and the linear response have no dispersion forces."], "caution": "The crystal's structure or ground state is in some doubt; see the notes after the results.", "values": {"electron_phonon_coupling_lambda": null, "superconducting_temperature_K": null}, "structure": {"cell": {"a": 6.116, "c": 11.964}, "sites": [["Cd", "4a", 0, 0, 0], ["Sn", "4b", 0, 0, 0.5], ["As", "8d", 0.2541, 0.25, 0.125]], "relaxed_in": "r²SCAN+rVV10", "starting_structure": "a calculated one from the Materials Project"}, "ground_state": {"method": "r²SCAN+rVV10", "program": "dft", "energy_above_hull_meV_per_atom": 0, "magnetic_order": "none"}, "notes_on_the_results": {"notes": ["No value is given. Its phonons are real at the calculated wavevectors but come out imaginary between them, as they do in a crystal that is nearly unstable, or on a mesh that is too coarse. One such is 1.6i meV, at q = (0.08, 0, 0) in the reciprocal axes of the cell that is given, which may be a real instability or the interpolation's fault. There were 2 runs, in which the phonons' mesh, the k-points and the Fermi surface's mesh stood for supercells of the following widths. At 12, 36 and 96 Å, some phonons came out imaginary between the calculated wavevectors. At 17, 34 and 103 Å, the run couldn't be completed. For the linear response, the crystal was first relaxed again in r²SCAN, where its volume is 1.4% larger.", "The remaining notes are on the crystal's structure and ground state.", "The ground state's bands, in r²SCAN+rVV10, touch or overlap only slightly, and that functional can close a real gap."]}, "run_times": {"this_property": ["r²SCAN single point, 2 runs (8 atoms): 9 s (75 k-points) and 25 s (392 k-points) on 4 vCPUs (AMD EPYC).", "r²SCAN relaxation (8 atoms, 200 k-points, 5 steps): 68 s on 4 vCPUs (Intel Xeon).", "r²SCAN DFPT electron–phonon coupling with its ground state, Boltzmann resistivity and Eliashberg equations, stopped early after an imaginary phonon (8 atoms, 243 k-points, 9-point q-mesh): 75 min on 60 vCPUs (Intel Xeon).", "r²SCAN DFPT electron–phonon coupling with its ground state, Boltzmann resistivity and Eliashberg equations, stopped by an error (8 atoms, 128 k-points, 16-point q-mesh): 46 min on 60 vCPUs (Intel Xeon).", "Together these used 121 vCPU-hours."]}}